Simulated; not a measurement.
{"formula": "FeAl6Si2", "space_group": "P-62m", "property": "electric field gradients and quadrupole couplings", "method": {"name": "r²SCAN", "program": "dft", "known_error": "In our tests on 74 crystals, none a known magnet or with a U, 83 quadrupole couplings lay typically 10% from the measured ones, but small ones can be far off, and in four salts with nearly degenerate d orbitals Fe's Mössbauer splittings were mostly 1.6 to 3 times too large."}, "notes": ["The gradients are for atoms at rest. Vzz is the tensor's principal value of largest size. A coupling is the size of eQVzz/h, for the isotope's tabulated quadrupole moment Q (Stone, IAEA, INDC(NDS)-0833, 2021). A site's number counts its element's sites in the structure's order.", "The gradients are those of the magnetic state, whose order, uneven filling of the orbitals or slight distortion can give a site a gradient or an asymmetry that the structure's symmetry forbids. Where it makes a site's atoms differ, the largest is given. An NQR line leaves out the hyperfine field of that order, which would split it.", "The remaining notes are on the crystal's structure and ground state.", "r²SCAN puts the magnetic metals Cr, Fe and Co too low in energy beside many of their compounds, so one that has been made can seem unstable, most of all where that element is among its competing phases.", "r²SCAN can give a metal moments that are too large, or that the real one lacks, and can choose the wrong order."], "caution": "Some of these results are doubtful; see the notes after them.", "values": {"sites": {"Fe": {"Vzz_1e21_V_per_m2": 7.79, "asymmetry": 0.03}, "Al1": {"Vzz_1e21_V_per_m2": -2.88, "asymmetry": 0.28, "Vzz_axis": "at right angles to c (towards a neighbouring Fe)", "isotope": "27Al", "quadrupole_coupling_size_MHz": 10.2, "highest_NQR_line_MHz": 3.02}, "Al2": {"Vzz_1e21_V_per_m2": 1.14, "asymmetry": 0.74, "Vzz_axis": "at right angles to c", "isotope": "27Al", "quadrupole_coupling_size_MHz": 4.03, "highest_NQR_line_MHz": 1.11}, "Si": {"Vzz_1e21_V_per_m2": 1.43, "asymmetry": 0.02}}}, "structure": {"cell": {"a": 6.655, "c": 3.558}, "sites": [["Fe", "1a", 0, 0, 0], ["Al", "3f", 0.3741, 0, 0], ["Al", "3g", 0.7475, 0, 0.5], ["Si", "2d", "1/3", "2/3", 0.5]], "relaxed_in": "r²SCAN", "starting_structure": "a calculated one from the Alexandria database"}, "ground_state": {"method": "r²SCAN", "program": "dft", "energy_above_hull_meV_per_atom": 94, "magnetic_order": "antiferromagnetic"}, "notes_on_the_results": {"notes": ["By Löwdin's projections, Al1's p orbital along the axis of Vzz holds 0.74 electrons, and the two across it 0.57 each on average; Al2's p orbital along the axis of Vzz holds 0.64 electrons, and the two across it 0.73 each on average. These counts move charge from anions to cations, so they compare only between sites with like neighbours, and to about 0.03 electron. In our tests an imbalance of under 0.2 electron followed the gradient poorly.", "At Fe and Si, a coarser mesh of k-points may change the gradient by up to a quarter, or by 0.04 × 10²¹ V/m² where it is small."]}, "run_times": {"this_property": ["r²SCAN single point with electric field gradients, 2 runs (18 atoms, spin-polarised): 26 s (360 k-points) and 34 s (672 k-points) on 16 vCPUs (AMD EPYC).", "r²SCAN single point (18 atoms, 448 k-points, spin-polarised): 41 s on 16 vCPUs (AMD EPYC).", "Together these used 27 vCPU-minutes."]}}